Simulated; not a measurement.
{"formula": "(NH4)2Nd2(CO3)(C2O4)3·2H2O", "space_group": "P-1", "property": "refractive index and optical absorption", "method": {"name": "r²SCAN+rVV10 by independent particles, moved to HSE06's gap, without excitons, local fields, phonons or spin–orbit coupling", "program": "our DFT code", "known_error": "We have no test with 4f electrons held in the core, and in our tests on 54 other crystals with direct gaps over 1.2 eV, it missed the refractive index measured below the gap by 3% on average."}, "notes": ["The 4f electrons of Nd are held in the core, so every transition from or to them is missing, and the real crystal can absorb light below these onsets.", "Coordinates of k are in the reciprocal axes of the conventional cell.", "The remaining notes are on the crystal's structure and ground state.", "Nd is calculated as trivalent, with its 4f electrons held in the core, so their moment and levels are left out. Its PAW file is pslibrary's, regenerated with an added f projector that was set by agreement with VASP.", "The gap in r²SCAN+rVV10 is usually too narrow, but the 4f levels that are left out, above all Pr's and Tb's, can really lie inside a wide gap, and make the real one narrower still."], "structure": {"cell": {"a": 8.555, "b": 9.357, "c": 10.322, "alpha": 73.89, "beta": 88.14, "gamma": 81.32}, "sites": [["N", "2i", 0.2018, 0.3597, 0.3391], ["N", "2i", 0.2771, 0.7856, 0.8527], ["H", "2i", 0.1287, 0.6674, 0.3115], ["H", "2i", 0.1441, 0.761, 0.1684], ["H", "2i", 0.1523, 0.2718, 0.3231], ["H", "2i", 0.1814, 0.4531, 0.2579], ["H", "2i", 0.1543, 0.3861, 0.4237], ["H", "2i", 0.1947, 0.7738, 0.7877], ["H", "2i", 0.2372, 0.8758, 0.8903], ["H", "2i", 0.2991, 0.6878, 0.9318], ["H", "2i", 0.3226, 0.329, 0.3523], ["H", "2i", 0.3741, 0.4286, 0.0497], ["H", "2i", 0.3809, 0.8047, 0.8024], ["H", "2i", 0.4292, 0.5299, 0.1294], ["Nd", "2i", 0.1959, 0.3044, 0.8199], ["Nd", "2i", 0.3513, 0.899, 0.4103], ["C", "2i", 0.01, 0.9332, 0.5643], ["C", "2i", 0.009, 0.573, 0.9441], ["C", "2i", 0.2634, 0.5643, 0.5457], ["C", "2i", 0.2795, 0.0155, 0.0814], ["C", "2i", 0.3092, 0.133, 0.6359], ["C", "2i", 0.3665, 0.1386, 0.1084], ["C", "2i", 0.3867, 0.5765, 0.6473], ["O", "2i", 0.051, 0.3048, 0.0353], ["O", "2i", 0.0868, 0.6811, 0.2202], ["O", "2i", 0.0827, 0.5574, 0.8404], ["O", "2i", 0.1052, 0.0796, 0.3566], ["O", "2i", 0.1384, 0.846, 0.5802], ["O", "2i", 0.1641, 0.1464, 0.6628], ["O", "2i", 0.1709, 0.4699, 0.5843], ["O", "2i", 0.2287, 0.0383, 0.9634], ["O", "2i", 0.2682, 0.6509, 0.4284], ["O", "2i", 0.2689, 0.9023, 0.1781], ["O", "2i", 0.3412, 0.5217, 0.075], ["O", "2i", 0.3888, 0.2464, 0.0085], ["O", "2i", 0.3732, 0.0654, 0.5493], ["O", "2i", 0.3989, 0.48, 0.7595], ["O", "2i", 0.4056, 0.1905, 0.6959], ["O", "2i", 0.4114, 0.1217, 0.2268], ["O", "2i", 0.4649, 0.684, 0.6079]], "relaxed_in": "r²SCAN+rVV10", "starting_structure": "a calculated one from the Materials Project"}, "values": {"refractive_index_at_long_wavelengths": 1.64, "electronic_permittivity": 2.68, "refractive_index_at_589_nm": 1.65, "refractive_index_at_589_nm_by_polarisation": {"at 31° from a": 1.62, "at 31° from b": 1.63, "at 41° from c": 1.71}, "birefringence_at_long_wavelengths": 0.085, "birefringence_at_589_nm": 0.09, "abbe_number": 52, "onset_of_direct_absorption_at_1_per_μm_eV": 5.15, "onset_above_band_gap_eV": 0.23, "onset_of_direct_absorption_at_10_per_μm_eV": 6.24, "direct_absorption_at_589_nm_per_μm": 0, "efficiency_of_an_ideal_solar_cell_0.5_μm_thick_by_direct_absorption_percent": 0.0}, "ground_state": {"method": "r²SCAN+rVV10", "program": "our DFT code", "energy_above_hull_meV_per_atom": 29, "magnetic_order_without_4f_moments": "none"}, "notes_on_the_results": {"notes": ["Every transition is moved up by 1.35 eV, which makes the least direct gap 4.92 eV, as in HSE06. That is also its band gap.", "The transition across r²SCAN+rVV10's least direct gap, at the zone-boundary point k = (0.5, 0.5, 0.5), is forbidden or nearly so: its Kane energy 2|p|²/m is under 0.01 eV. The first transition at that point whose mean Kane energy is 1 eV or more lies 1.94 eV higher.", "Some polarisation reaches 1 per μm at 5.12 eV, and at 5.43 eV all of them do, a spread of 0.31 eV. The first polarisation lies at 45° from b and the last at 32° from b, 57° apart. In between, the strongest absorption falls back to 1.4 per μm, at 5.26 eV.", "Up to 12 eV, the mean ε₂, smoothed by 0.1 eV, has peaks of 2.1 at 7.0 eV and 4.7 at 9.6 eV.", "The onsets share the error of HSE06's gap. In our tests on crystals other than halides to which it gave 4 to 6 eV, HSE06 missed 14 measured band gaps by 0.4 eV on average, nearly always too narrow, and 28 edges of absorption by as much, either way."]}, "run_times": {"this_property": ["Our DFT code, HSE06 single point with band energies (80 atoms, 8 k-points, bands at 6 k-points): 10 min on 32 vCPUs (Intel Xeon).", "Our DFT code, r²SCAN+rVV10 single point with independent-particle optics (80 atoms, 24 k-points, 12-point k-mesh for the optics, 385 bands, k·p interpolation between the k-points): 2.4 min on 16 vCPUs (Intel Xeon).", "Our DFT code, r²SCAN+rVV10 single point with independent-particle optics (80 atoms, 24 k-points, 1 k-point for the optics, 140 empty bands): 2.4 min on 16 vCPUs (Intel Xeon).", "Together these used 6.6 vCPU-hours."]}}